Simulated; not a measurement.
{"formula": "YMg3Sn6", "space_group": "P2_1/m", "property": "orbital make-up of the electronic states", "method": {"name": "r²SCAN, with Löwdin's projections of the states", "program": "our DFT code", "known_error": "In our tests on 61 crystals, our DFT code and VASP agreed within 0.05 eV on a centre and 1 point on a share nine times in ten, but another choice of orbitals often changes a share by 10 to 60% of itself, and typically moves a centre by 0.1 eV, or by 0.3 for an early metal's d and 0.7 for a metal's p."}, "notes": ["Our DFT code projects the states on free atoms' orbitals, made orthogonal by Löwdin's method, and our own script averages over energy, so counts and shares are approximate.", "A shell's centre is the mean energy of the middle 80% of its filled states, over all its element's atoms, and its marks are the means around their 10% and 90% points. Its count includes its share of the bonds, so a formally empty shell has one too.", "Energies are from the Fermi level, and states are counted down to −17 eV. A shell may have gaps between its marks, so its centre is a mean and needn't be a level. Weight in a distant band can pull a mark far out, and the centre too.", "Densities of states are of both spins, and are converged to about 5%, except beside narrow peaks and in dips. Those at the Fermi level are averaged over about 0.1 eV, so beside a steep edge they take in its tail.", "The rest of the states lies in shells that aren't named, such as most elements' outer s, or in no orbital, as between the atoms. Most metals' empty p shells aren't projected on, so their neighbours' counts and shares take in part of that weight.", "The d shell of Y is wide enough to take in part of the neighbours' states, so its weight in the filled states and at the Fermi level can be too high.", "These states are calculated without spin–orbit coupling, which would split Sn 5p.", "The remaining notes are on the crystal's structure and ground state.", "r²SCAN puts grey tin, the reference for Sn, about 0.1 eV per atom too far below white tin, the metal (against the real difference in Mehl et al., arXiv:2010.07168). So a metal's formation energy can be about 0.1 eV too high for each Sn atom, as our fit to measured intermetallics also finds, with a wide scatter. That changes its energy above the hull only where elemental Sn is a competing phase."], "caution": "The crystal's structure or ground state is in some doubt; see the notes after the results.", "structure": {"cell": {"a": 10.223, "b": 4.474, "c": 11.248, "beta": 81.36}, "sites": [["Y", "2e", 0.0573, 0.25, 0.3413], ["Mg", "2e", 0.2196, 0.25, 1.0115], ["Mg", "2e", 0.4479, 0.25, 0.5947], ["Mg", "2e", 0.6396, 0.25, 0.1932], ["Sn", "2e", 0.1719, 0.25, 0.715], ["Sn", "2e", 0.3696, 0.25, 0.3404], ["Sn", "2e", 0.5119, 0.25, 0.9106], ["Sn", "2e", 0.7697, 0.25, 0.5085], ["Sn", "2e", 0.7913, 0.25, 0.8191], ["Sn", "2e", 0.9228, 0.25, 0.0958]], "relaxed_in": "r²SCAN", "starting_structure": "a calculated one from the Alexandria database"}, "values": {"filled_shells": {"Y 4d": {"electrons_per_atom": 2.2, "centre_eV": -2.19, "lower_mark_eV": -6.9, "upper_mark_eV": -0.3}, "Sn 5s": {"electrons_per_atom": 1.6, "centre_eV": -7.24, "lower_mark_eV": -9.8, "upper_mark_eV": -2.6}, "Sn 5p": {"electrons_per_atom": 3.0, "centre_eV": -2.87, "lower_mark_eV": -7.0, "upper_mark_eV": -0.7}}, "states_at_the_fermi_level_per_eV_per_atom": 0.36, "mean_states_per_eV_per_atom_in_ranges_from_the_fermi_level": {"−1.5 to 0 eV": 0.45, "−0.3 to 0 eV": 0.37, "0 to 0.3 eV": 0.35, "0 to 1.5 eV": 0.45}, "shares_at_the_fermi_level_percent": {"Sn 5p": 60, "Y 4d": 15, "Sn 5s": 10, "the rest": 14}, "states_at_the_fermi_level_per_eV_per_atom_of_its_element": {"Y 4d": 0.55, "Sn 5s": 0.06, "Sn 5p": 0.36}}, "ground_state": {"method": "r²SCAN", "program": "our DFT code", "energy_above_hull_meV_per_atom": 143, "magnetic_order": "none"}, "notes_on_the_results": {"notes": ["Within 1.5 eV of the Fermi level the density of states, per eV and atom and averaged over about 0.1 eV, is highest (0.54) at −1.45 eV. Within 1.5 eV of the Fermi level it is lowest (0.33) at −0.10 eV.", "The remaining notes are on the crystal's structure and ground state.", "The crystal's relaxation moved far from the starting structure.", "Started from a learned potential's guess instead, DFT relaxes the crystal into another form, with space group P2_1/m and 25.86 Å³ per atom, which is 31 meV per atom lower, and which the energy above the hull doesn't count."]}, "run_times": {"this_property": ["Our DFT code, r²SCAN single point with density of states (20 atoms, 128 k-points, 630-point k-mesh for the density of states): 53 s on 16 vCPUs (AMD EPYC)."]}}